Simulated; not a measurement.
{"formula": "C6H14N8NiO2", "space_group": "P2_1/c", "property": "refractive index and optical absorption", "method": {"name": "r²SCAN+rVV10 by independent particles, moved to HSE06's gap, without excitons, local fields, phonons or spin–orbit coupling", "program": "dft"}, "notes": ["The onsets rest on HSE06's gap, which is too narrow in such crystals, and leave out excitons, which lower a real edge and so take back much of that error, or reverse it. In our two tests, that gap lay 0.3 and 0.4 eV above the measured edge of absorption.", "Coordinates of k are in the reciprocal axes of the conventional cell."], "caution": "Some of these results are doubtful; see the notes after them.", "structure": {"cell": {"a": 5.458, "b": 6.601, "c": 14.789, "beta": 97.27}, "sites": [["Ni", "2a", 0, 0, 0], ["C", "4e", 0.1912, 0.0503, 0.7929], ["C", "4e", 0.327, 0.1213, 0.3592], ["C", "4e", 0.4236, 0.5772, 0.6029], ["O", "4e", 0.1464, 0.1266, 0.5666], ["N", "4e", 0.1986, 0.1907, 0.0658], ["N", "4e", 0.2409, 0.672, 0.5534], ["N", "4e", 0.3679, 0.1619, 0.8563], ["N", "4e", 0.4026, 0.1312, 0.1134], ["H", "4e", 0.0059, 0.0984, 0.8037], ["H", "4e", 0.1323, 0.0939, 0.3643], ["H", "4e", 0.2196, 0.0836, 0.7224], ["H", "4e", 0.2109, 0.6114, 0.3056], ["H", "4e", 0.2443, 0.6753, 0.0464], ["H", "4e", 0.377, 0.0485, 0.2975], ["H", "4e", 0.4348, 0.0521, 0.4179]], "relaxed_in": "r²SCAN+rVV10", "starting_structure": "a measured one from the Crystallography Open Database"}, "values": {"refractive_index_at_long_wavelengths": 1.84, "electronic_permittivity": 3.37, "refractive_index_at_589_nm": 1.92, "refractive_index_at_589_nm_by_polarisation": {"at 29° from c": 1.57, "along b": 1.96, "at 36° from a": 2.17}, "birefringence_at_long_wavelengths": 0.486, "birefringence_at_589_nm": 0.6, "abbe_number": 11, "onset_of_direct_absorption_at_1_per_μm_eV": 3.04, "onset_above_band_gap_eV": 0.16, "onset_of_direct_absorption_at_10_per_μm_eV": 3.14, "direct_absorption_at_589_nm_per_μm": 0, "efficiency_of_an_ideal_solar_cell_0.5_μm_thick_by_direct_absorption_percent": 3.2}, "ground_state": {"method": "r²SCAN+rVV10", "program": "dft", "energy_above_hull_meV_per_atom": 271, "magnetic_order": "none"}, "notes_on_the_results": {"notes": ["The shift to HSE06's gap, of 1.49 eV, is probably set by d or f levels. It would then be false for the other transitions, and this spectrum far from the real one.", "Every transition is moved up by 1.49 eV, which makes the least direct gap 3.04 eV, as in HSE06. The band gap in HSE06 is 2.88 eV, and without phonons nothing is absorbed between the two.", "The transition across r²SCAN+rVV10's least direct gap, at the zone-boundary point k = (0.5, 0, 0), is weak: its Kane energy 2|p|²/m is 0.36 eV, as a mean over polarisations. The first transition at that point whose mean Kane energy is 1 eV or more lies 1.86 eV higher. But absorption is strong just above that gap, so the transition across the least direct gap doesn't describe the edge.", "Some polarisation reaches 1 per μm at 3.04 eV, and at 3.15 eV all of them do, a spread of 0.10 eV. The first polarisation lies at 29° from a and the last along b, 90° apart.", "Up to 10 eV, the mean ε₂, smoothed by 0.1 eV, has 6 peaks, of which the lowest in energy and the most prominent are 2.1 at 3.2 eV, 2.4 at 4.3 eV, 6.1 at 5.0 eV and 3.5 at 8.3 eV.", "Sunlight (AM1.5G) offers 2.5 mA/cm² above the band gap of 2.88 eV, of which a film 500 nm thick on a mirror, with no reflection at its front, absorbs 1.4 by direct transitions. With only the radiative loss of a perfect absorber with that gap, a film's efficiency would be 3.2%.", "If this gap lies between the filled and the empty d levels of Ni, HSE06 may overstate it, since in pyrite it sets such levels over 1 eV farther apart than GW does (Zhang and Jiang, 2021, Front. Chem. 9, 747972). The onsets would then be too high, and the index too low.", "The remaining notes are on the crystal's structure and ground state.", "Its volume ends 5% smaller than in the measured structure from which it began. The calculation leaves out thermal and zero-point expansion.", "In our tests on crystals of molecules, so narrow a gap in r²SCAN+rVV10 was typically 40 to 50% narrower than HSE06's."], "on_the_method": {"known_error": "In our test on pyrite, in which so large a shift was set by d levels, this method put the edge of absorption over 1 eV too high."}}, "run_times": {"this_property": ["HSE06 single point with band energies (62 atoms, 36 k-points, bands at 8 k-points): 91 s on 32 vCPUs (Intel Xeon).", "r²SCAN+rVV10 single point with independent-particle optics (62 atoms, 40 k-points, 20-point k-mesh for the optics, 255 bands, k·p interpolation between the k-points): 71 s on 16 vCPUs (Intel Xeon).", "r²SCAN+rVV10 single point with independent-particle optics (62 atoms, 40 k-points, 1 k-point for the optics, 88 empty bands): 58 s on 16 vCPUs (Intel Xeon).", "Together these used 83 vCPU-minutes."]}}